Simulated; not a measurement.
{"formula": "Al2SbP", "space_group": "I-42d", "property": "lattice thermal conductivity", "of": {"temperature_K": 300}, "method": {"name": "the phonons' Boltzmann equation with three-phonon, four-phonon and isotope scattering, and wave-like tunnelling between branches, on forces from r²SCAN+rVV10", "program": "The DFT code, phono3py 4.13 and FourPhonon 1.3, with our own scripts for the force constants", "known_error": "In our test of r²SCAN near 300 K on 44 crystals that are bonded in three dimensions, it lay typically 13% above single crystals' measured values and 50% above polycrystals', and one in ten was off by a factor of 2."}, "notes": ["Sb and P are ordered here on sites with like surroundings, over which a real sample may mix them at random. The conductivity is the ordered model's. Scattering by disorder is left out, so the disordered alloy's may be several times lower, above all where it mixes unlike masses.", "The conductivity is a mean over directions, for the perfect lattice as it is at 0 K, whether or not that survives to this temperature.", "The force constants were fitted to the forces in 140 randomly displaced supercells, with Born charges found by perturbation theory with r²SCAN.", "The strongest bonds set the cubic forces' share, which says little of a loosely held atom.", "The carriers' medians are weighted by the heat that each mode carries, and that of the free path needn't be the product of the other two. These medians follow whichever modes still carry the heat, so more scattering can raise them.", "Branches are counted from the lowest at each wavevector.", "The phonons' mesh has 1,210 wavevectors, and a listed mode's share of the heat is that of all its equivalent wavevectors together. The modes nearest Γ also stand for the longer waves that the mesh misses, so their shares, and those of the lowest frequencies, depend on the mesh.", "The grains' walls are taken to scatter every phonon. The values by axis within one grain have the bulk crystal's tunnelling.", "Wavevectors q are in the reciprocal axes of the conventional cell.", "The values leave out spin–orbit coupling.", "The remaining notes are on the crystal's structure and ground state.", "The gap in r²SCAN+rVV10 is typically 20 to 30% too narrow, by our tests."], "structure": {"cell": {"a": 5.814, "c": 11.541}, "sites": [["Al", "8d", 0.2879, 0.25, 0.125], ["Sb", "4a", 0, 0, 0], ["P", "4b", 0, 0, 0.5]], "relaxed_in": "r²SCAN+rVV10", "starting_structure": "a calculated one from the Alexandria database"}, "values": {"conductivity_W_per_m_K": 32, "conductivity_by_axis_W_per_m_K": {"a": 33, "b": 33, "c": 30}, "isotopically_pure_conductivity_W_per_m_K": 32, "conductivity_in_100_nm_grains_W_per_m_K": 8.3, "conductivity_by_axis_within_one_100_nm_grain_W_per_m_K": {"a": 8.6, "b": 8.6, "c": 7.6}, "frequency_below_which_heat_is_carried_in_100_nm_grains_cm-1": {"50%": 74, "90%": 186}, "percent_of_heat_by_the_lowest_three_branches_in_100_nm_grains": 56, "lattice_thermal_diffusivity_mm2_per_s": 22, "isochoric_heat_capacity_MJ_per_m3_K": 1.48, "heat_carriers": {"median_free_path_nm": 540, "median_speed_km_per_s": 3.0, "median_lifetime_ps": 180, "percent_of_heat_capacity_that_carries_half_the_heat": 0.62}, "frequency_below_which_heat_is_carried_cm-1": {"50%": 44, "90%": 97}, "percent_of_heat_by_frequency_cm-1": {"0 to 20": 11, "20 to 40": 29, "40 to 60": 33, "60 to 80": 12, "80 to 100": 6, "100 to 120": 2, "120 to 140": 2, "140 to 160": 1, "over 160": 4}, "percent_of_heat_by_branch": {"1": 37, "2": 27, "3": 22, "4": 2, "5": 2, "6": 2, "7 to 24": 7}, "modes_that_carry_the_most_heat": [{"branch": 3, "at": "q = (1/11, 0, 0)", "equivalent_wavevectors": 4, "frequency_cm-1": 29, "speed_km_per_s": 5.5, "lifetime_ps": 600, "percent_of_heat": 6.9}, {"branch": 1, "at": "q = (1/11, 0, 0)", "equivalent_wavevectors": 4, "frequency_cm-1": 19, "speed_km_per_s": 3.6, "lifetime_ps": 1100, "percent_of_heat": 5.6}, {"branch": 3, "at": "q = (1/11, 0, 1/5)", "equivalent_wavevectors": 8, "frequency_cm-1": 46, "speed_km_per_s": 5.5, "lifetime_ps": 200, "percent_of_heat": 4.2}, {"branch": 2, "at": "q = (1/11, 0, 0)", "equivalent_wavevectors": 4, "frequency_cm-1": 20, "speed_km_per_s": 3.7, "lifetime_ps": 640, "percent_of_heat": 3.4}, {"branch": 1, "at": "q = (1/11, 0, 1/5)", "equivalent_wavevectors": 8, "frequency_cm-1": 21, "speed_km_per_s": 2.7, "lifetime_ps": 640, "percent_of_heat": 3.3}, {"branch": 3, "at": "q = (1/11, 1/11, 0)", "equivalent_wavevectors": 4, "frequency_cm-1": 44, "speed_km_per_s": 5.6, "lifetime_ps": 260, "percent_of_heat": 2.8}, {"branch": 3, "at": "q = (0, 0, 1/5)", "equivalent_wavevectors": 2, "frequency_cm-1": 32, "speed_km_per_s": 5.3, "lifetime_ps": 380, "percent_of_heat": 2.4}, {"branch": 1, "at": "q = (1/11, 1/11, 1/5)", "equivalent_wavevectors": 8, "frequency_cm-1": 28, "speed_km_per_s": 2.8, "lifetime_ps": 440, "percent_of_heat": 2.1}], "heat_capacity_weighted_anharmonic_linewidth_percent_of_frequency": 0.41, "cubic_forces_at_classical_thermal_displacements_percent_of_harmonic": 17, "four_phonon_percent_of_heat_carrying_phonons_scattering": 7, "tunnelling_percent_of_conductivity": 0}, "ground_state": {"method": "r²SCAN+rVV10", "program": "dft", "energy_above_hull_meV_per_atom": 36, "magnetic_order": "none"}, "notes_on_the_results": {"notes": ["The conductivity would be 8% higher without four-phonon scattering, and unchanged in the relaxation-time approximation.", "Our own correction for the longest sound waves, which phono3py's mesh samples poorly, gives 16% of the conductivity.", "By the fitted force constants, the lowest optical mode at Γ is 89 cm⁻¹, moving the atoms mostly perpendicular to c, with 76% of its kinetic energy on Sb and 20% on Al; and the lowest mode of the waves that double the cell, at q = (1/2, 1/2, 0), is 67 cm⁻¹, with 77% of its kinetic energy on Sb and 19% on Al.", "A separate calculation of its harmonic spectrum, by frozen waves, found no imaginary mode at its own wavevectors."]}, "run_times": {"this_property": ["Drawing of randomly displaced supercells: 1 s on 4 vCPUs (AMD EPYC).", "r²SCAN+rVV10 single point, 116 runs: from 6 s (24 atoms, 18 k-points) to 18 s (40 atoms, 12 k-points) on 16 vCPUs (AMD EPYC), summing to 18 min.", "r²SCAN+rVV10 single point, 28 runs (24 atoms): from 11 s (9 k-points) to 17 s (12 k-points) on 4 vCPUs (AMD EPYC), summing to 6.1 min.", "r²SCAN DFPT permittivity and Born charges with their ground state (8 atoms, 147 k-points, further k-points of its own for the field's response): 18 s on 16 vCPUs (AMD EPYC).", "phono3py and FourPhonon, phonon Boltzmann transport with three-phonon scattering and randomly sampled four-phonon processes, after a fit of force constants to given forces (8 atoms, 1,210 three-phonon q-points): 4.3 min on 16 vCPUs (Intel Xeon).", "Together these used 6.5 vCPU-hours."]}}